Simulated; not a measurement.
{"formula": "LiCa3SbO6", "space_group": "R-3c", "property": "Bader charges", "method": {"name": "r²SCAN, with Bader's analysis of the density", "program": "our DFT code", "known_error": "In our tests on over 100 crystals, our DFT code's and VASP's mean charges of an element differed by 0.01 e in the median, and by about 0.3 e at most, in perchlorates, where our DFT code's match a calculation with all the electrons."}, "notes": ["A Bader charge is not an oxidation state: in a salt it's usually smaller, and in an alloy it also counts how the atoms share the space.", "Our own script averages the atoms' charges, and gives any maximum of the density on a bond between two like atoms of a non-metal or metalloid to those atoms.", "The values leave out spin–orbit coupling.", "The remaining notes are on the crystal's structure and ground state.", "The gap in r²SCAN is typically 20 to 30% too narrow, by our tests."], "values": {"mean_charges_e": {"Li": 0.9, "Ca": 1.59, "Sb": 3.0, "O": -1.45}, "mean_basin_volumes_Å3": {"Li": 3.3, "Ca": 11.9, "Sb": 8.5, "O": 15.0}}, "structure": {"cell": {"a": 9.388, "c": 10.825}, "sites": [["Li", "6a", 0, 0, 0.25], ["Ca", "18e", 0.3455, 0, 0.25], ["Sb", "6b", 0, 0, 0], ["O", "36f", 0.0335, 0.1865, 0.3945]], "relaxed_in": "r²SCAN", "starting_structure": "a calculated one from the Materials Cloud three-dimensional crystals database, as copied in the data set Massive Atomic Diversity"}, "ground_state": {"method": "r²SCAN", "program": "our DFT code", "energy_above_hull_meV_per_atom": 0, "magnetic_order": "none"}, "run_times": {"this_property": ["Our DFT code, r²SCAN single point with Bader charges (22 atoms, 128 k-points): 17 s on 4 vCPUs (AMD EPYC)."]}}